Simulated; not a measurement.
{"formula": "Sr2YCu2AlO7", "space_group": "Ima2", "property": "magnetic ground state among collinear orders", "method": {"name": "r²SCAN", "program": "dft", "known_error": "On insulators without a U in our tests, it told rightly whether a magnet has a net moment or is an antiferromagnet in 124 of 135, missed measured ordered moments by 0.4 μB on average, and gave an order to 9 of 22 that really have none. Its competing phases and elements may have used one too. Put on one zero, their energies agreed within 0.13 meV per atom in nine of ten, but about one magnetic run in fifty ended in another state."}, "notes": ["The moments are spins alone, and a site's is that within a sphere whose radius is about 0.4 of its atom's shortest bond."], "caution": "Some of these results are doubtful; see the notes after them.", "values": {"magnetic_order": "antiferromagnetic", "kind_of_order_is_decided_in_this_method": true, "net_moment_μB_per_formula_unit": 0.0, "site_moments_μB": {"Cu": [0.51, -0.51]}, "list_of_orders": [{"order": "spins opposed in all of the Cu–Cu pairs at 3.28 Å, all at 3.83 Å and all at 8.01 Å", "energy_meV_per_magnetic_atom": -67}, {"order": "the ground state's order (spins opposed in all of the Cu–Cu pairs at 3.28 Å, all at 3.83 Å and none at 8.01 Å)", "energy_meV_per_magnetic_atom": -67}, {"order": "spins opposed in none of the Cu–Cu pairs at 3.28 Å, all at 3.83 Å and all at 8.01 Å", "energy_meV_per_magnetic_atom": -60}, {"order": "spins opposed in none of the Cu–Cu pairs at 3.28 Å, all at 3.83 Å and none at 8.01 Å", "energy_meV_per_magnetic_atom": -59}, {"order": "parallel spins (0.1 μB on Cu)", "energy_meV_per_magnetic_atom": 0}]}, "structure": {"cell": {"a": 22.528, "b": 5.487, "c": 5.359}, "sites": [["Sr", "8c", 0.1528, 0.0173, 0], ["Y", "4a", 0, 0, 0.0027], ["Cu", "8c", 0.0729, -0.0006, 0.5035], ["Al", "4b", 0.25, 0.5742, 0.9665], ["O", "4b", 0.25, 0.6476, 0.6407], ["O", "8c", 0.0626, 0.2451, 0.249], ["O", "8c", 0.0659, 0.7459, 0.2578], ["O", "8c", 0.1799, 0.0514, 0.5239]], "relaxed_in": "r²SCAN", "starting_structure": "a calculated one from the Materials Project"}, "ground_state": {"method": "r²SCAN", "program": "dft", "energy_above_hull_meV_per_atom": 7}, "notes_on_the_results": {"notes": ["By their coarse meshes of k-points, the list's energies can be several meV off.", "Spins are opposed in all of the Cu–Cu pairs at 3.28 Å and in all at 3.84 Å. The pairs that O bridges at over 140° are Cu–O–Cu at 3.84 Å (166 to 170°), all opposed.", "This is the lowest state found from 13 collinear starts. The list's distances and energies, per Cu, are from rougher runs with fewer k-points, on the structure relaxed from parallel spins. With the two compared states relaxed and with the full k-points, this state lies 70 meV per Cu below the state without moments. The list leaves out further states, from −9.8 up. In the list, the state at 0 is a metal.", "By our own fit to the orders' energies, the couplings compete. So a non-collinear order, which this search leaves out, may be lower.", "Without a U, the gap in r²SCAN of a compound with moments on an open d shell can be several times too narrow."]}}